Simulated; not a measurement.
{"formula": "GaAlN2", "space_group": "P3m1", "property": "Seebeck coefficient against doping and temperature", "of": {"carriers": "electrons"}, "method": {"name": "Boltzmann equation at a constant relaxation time, on r²SCAN's bands with spin–orbit coupling", "program": "The DFT code and BoltzTraP2 26.3.1"}, "notes": ["BoltzTraP2 interpolated the bands from 176 k-points that symmetry leaves distinct, and misses further points near the edges by about 1 meV.", "Each mass is that of one parabolic band with as many electrons and the same conductivity or Seebeck coefficient.", "The values without an axis are for grains of all orientations side by side.", "While one sign of carrier conducts, the coefficient depends on how the relaxation time changes with energy, and not on its length. The second set of values has scattering in proportion to the density of states, which in doped crystals missed measurements by more, nearly always falling short, and sometimes had the wrong sign.", "The highest power factor is sought among the dopings of 10¹⁷ to 10²¹ per cm³ that give the coefficient the carriers' own sign, and leave the Fermi level within 0.5 eV of the gap.", "Doping only moves the Fermi level in the static crystal's bands, which is crude at 10²¹ per cm³. Phonon drag and polarons are left out, and whether the crystal can be so doped or so heated isn't calculated.", "The remaining notes are on the crystal's structure and ground state.", "The gap in r²SCAN is typically 20 to 30% too narrow, by our tests."], "caution": "Some of these results are doubtful; see the notes after them.", "values": {"net_doping_per_cm3": [1e+18, 1e+19, 1e+20, 1e+21], "seebeck_coefficient_microvolt_per_K": {"300 K": [-315, -137, -36, null], "600 K": [-405, -214, -71, null], "900 K": [-459, -265, -103, null]}, "seebeck_coefficient_with_scattering_by_density_of_states_microvolt_per_K": {"300 K": [-266, -99, -19, null], "600 K": [-354, -168, -40, null], "900 K": [-406, -214, -61, null]}, "seebeck_coefficient_by_axis_microvolt_per_K": {"a": {"300 K": [-315, -137, -36, null], "600 K": [-405, -214, -71, null], "900 K": [-459, -265, -103, null]}, "c": {"300 K": [-315, -137, -36, null], "600 K": [-405, -215, -72, null], "900 K": [-459, -266, -103, null]}}, "conductivity_over_relaxation_time_1e18_per_ohm_m_s": {"300 K": [0.11, 1.1, 9.5, null], "600 K": [0.11, 1.0, 9.4, null], "900 K": [0.1, 1.0, 9.2, null]}, "conductivity_over_relaxation_time_by_axis_1e18_per_ohm_m_s": {"a": {"300 K": [0.11, 1.1, 9.5, null], "600 K": [0.11, 1.0, 9.4, null], "900 K": [0.1, 1.0, 9.2, null]}, "c": {"300 K": [0.11, 1.1, 9.6, null], "600 K": [0.11, 1.1, 9.5, null], "900 K": [0.1, 1.0, 9.2, null]}}, "fermi_level_above_the_conduction_band_bottom_eV": {"300 K": [-0.03, 0.06, 0.29, null], "600 K": [-0.11, 0.02, 0.28, null], "900 K": [-0.22, -0.03, 0.27, null]}, "conductivity_mass_in_electron_masses": {"300 K": [0.25, 0.26, 0.3, null], "600 K": [0.27, 0.27, 0.3, null], "900 K": [0.28, 0.28, 0.31, null]}, "seebeck_mass_in_electron_masses": {"300 K": [0.25, 0.25, 0.26, null], "600 K": [0.25, 0.25, 0.26, null], "900 K": [0.26, 0.26, 0.27, null]}, "highest_power_factor_over_relaxation_time_1e10_W_per_m_K2_s": {"300 K": 2.0, "600 K": 5.6, "900 K": 10}, "doping_at_that_power_factor_per_cm3": {"300 K": 1e+19, "600 K": 3e+19, "900 K": 6e+19}, "seebeck_coefficient_at_that_power_factor_microvolt_per_K": {"300 K": -129, "600 K": -134, "900 K": -134}, "gap_of_these_bands_eV": 3.39}, "structure": {"cell": {"a": 3.143, "c": 5.093}, "sites": [["Ga", "1a", 0, 0, 0], ["Al", "1b", "1/3", "2/3", 0.498], ["N", "1a", 0, 0, 0.3851], ["N", "1b", "1/3", "2/3", 0.8698]], "relaxed_in": "r²SCAN", "starting_structure": "a calculated one from the Materials Project"}, "ground_state": {"method": "r²SCAN", "program": "dft", "energy_above_hull_meV_per_atom": 8, "magnetic_order": "none"}, "notes_on_the_results": {"notes": ["The bands have a gap of 3.39 eV, against a gap of 3.39 eV without spin–orbit coupling.", "Within 0.3 eV of their bottom, the conduction bands have minima at Γ (one valley).", "A null Seebeck coefficient at one doping is where the Fermi level would lie over 0.5 eV beyond the gap, which wasn't calculated."], "on_the_method": {"known_error": "In our only tests with gaps over 1 eV in r²SCAN, on three oxides and TiCoSb, whose gaps reach 2.2 eV, it fell short of all 14 measured coefficients, typically by a third."}}, "run_times": {"this_property": ["r²SCAN+SOC single point with band energies, 3 runs (4 atoms, 243 k-points): from 8 s (bands at 63 k-points) to 9 s (bands at 101 k-points) on 4 vCPUs (AMD EPYC), summing to 25 s.", "BoltzTraP2, band interpolation and Boltzmann transport (4 atoms, 12 bands, 176 irreducible k-points): 19 s on 4 vCPUs (AMD EPYC).", "BoltzTraP2, band interpolation and search for valleys (4 atoms, 12 bands, 176 irreducible k-points): 9 s on 4 vCPUs (AMD EPYC).", "Together these used 3.5 vCPU-minutes."]}}